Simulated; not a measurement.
{"fragment": "HN(CH3)2", "formula": "C2H7N", "face": "γ-TiAl(110)", "about": "Part of a network of reactions for the thermal atomic layer deposition of TiAl on itself. The slab was cut from the crystal at rev-vdW-DF2's lattice (a = 2.808, c = 4.064 Å), and is 8.4 Å thick, with its lowest 57% of atoms held and Al outermost. Its indices are those of the usual four-atom cell, whose a is √2 times that one. In rev-vdW-DF2 it had the lowest surface energy, by only 1 to 3%, of 8 endings of 5 low-index faces that aren't polar, each in its smallest cell, at chemical potentials midway between those of the film's equilibria with its two neighbouring solids. In rev-vdW-DF2's tests of this slab with Cl, CO and an adatom, a finer k-mesh than the energies' moved an energy of adsorption by up to 0.02 eV (1.3%), a wider cell (where the site was the same) by 0.02 eV (1.4%), and more held layers by 0.09 eV (6.0%), where the percentages are of those energies' mean size. The film is taken to be this form of the crystal, though it may grow in another, or be amorphous. The clean slab has no moment in rev-vdW-DF2, but r²SCAN+rVV10 has a magnetic state that is 5 meV an atom lower, which isn't used.", "method": "Plane-wave PAW DFT. rev-vdW-DF2 made the structures and vibrations, from starts that learned potentials proposed, and r²SCAN+rVV10, optB88-vdW and RPBE are single points on those structures. optB88-vdW is close kin to rev-vdW-DF2, so their agreement shows little, and RPBE has no dispersion, so it binds large fragments too weakly. A star marks what is adsorbed. Each fragment is alone in its cell on a clean face, where a film that grows is crowded and rough. Energies are electronic, with no zero-point energy unless they say so. The slab is Al48Ti36, with its lowest 48 atoms held, in a cell of 1.37 nm² by 25 Å, with a dipole correction. Its k-mesh is 2×2 shifted for structures and 3×3 for energies, which are extrapolated from a Gaussian smearing of 0.2 eV. Each energy had a search for lower electronic states. rev-vdW-DF2's also tested for a magnet, and the other methods have spin only where it found one. Free molecules and solids were relaxed in rev-vdW-DF2 too, in cells and meshes of their own, and each method has one cutoff for them and the slab. Atoms count as bonded within 1.22 times the sum of their covalent radii plus 0.1 Å, and hollows of different stacking aren't told apart. Wavenumbers are with the slab held still, so by the reduced mass the stretch of a bond to one of its atoms is too low, by up to about half where that atom is much the lighter.", "search": "The learned potential PET-MAD relaxed 112 starts, which were made by docking it at random sites. It then tried 64 changes to the lowest. Another learned potential relaxed 144 more starts. DFT relaxed 4 of the proposed structures.", "known_errors": ["Against 9 binding energies of H, O and small molecules on Ru, Rh and Ir, derived from measurements, the mean absolute error was 0.33 eV (29% of the mean size) in rev-vdW-DF2, 0.49 (43%) in r²SCAN+rVV10, 0.33 (29%) in optB88-vdW and 0.29 (25%) in RPBE. In rev-vdW-DF2, all of them were too strong. RPBE's error is mostly that of NH₃ and two alkanes, which it binds too weakly or not at all. In rev-vdW-DF2, 7 differences between them of over 0.2 eV (0.61 on average) were 25% off, and 100% had the right sign. So rev-vdW-DF2 missed our pass mark (0.2 eV and 25%, with differences under 50% off and 85% right in sign). Trends between faces are barely tested. No measured case had a halogen, a precursor or a large ligand, or was on Mo or a compound.", "A random 75 early fragments were searched again, about three times as hard and from another seed. In rev-vdW-DF2 that found a state over 0.1 eV lower (3% of a mean formation energy) in 6 of them, by at most 0.8 eV. The larger ones among them had had about 50 to 65 starts on PET-MAD, where later ones have 112."], "adsorption_energy_eV": {"reaction": "HN(CH3)2(g) → HN(CH3)2*", "rev-vdW-DF2": -1.15, "r²SCAN+rVV10": -1.26, "optB88-vdW": -1.19, "RPBE": -0.56, "range": "0.70 eV, 67% of their mean size (0.11 eV without RPBE)", "signs": "agree"}, "formation_energy_eV": {"reaction": "2 CH4(g) + NH3(g) → HN(CH3)2* + 2 H2(g)", "rev-vdW-DF2": 0.74, "r²SCAN+rVV10": 0.86, "optB88-vdW": 0.69, "RPBE": 1.64, "range": "0.95 eV, 97% of their mean size (0.17 eV without RPBE)", "signs": "agree"}, "desorption": {"about": "Whole, by detailed balance with an ideal gas, assuming that every collision sticks with no barrier, on 15 sites a nm². It may react sooner. The adsorbate's atoms vibrate harmonically on a rigid slab, with imaginary modes and those under 50 cm⁻¹ raised to that, which understates the entropy of what is loosely bound.", "°C": [200, 300, 400], "rev-vdW-DF2_zero_point_change_on_adsorbing_eV": 0.07, "free_energy_of_adsorption_at_10_Pa_eV": {"rev-vdW-DF2": [0.14, 0.39, 0.64], "r²SCAN+rVV10": [0.04, 0.29, 0.54], "optB88-vdW": [0.1, 0.35, 0.6], "RPBE": [0.74, 0.99, 1.24]}, "log10_rate_constant_per_s": {"rev-vdW-DF2": [5.6, 7.5, 8.8], "r²SCAN+rVV10": [4.5, 6.6, 8.0], "optB88-vdW": [5.2, 7.1, 8.5], "RPBE": [11.9, 12.7, 13.3], "range": [7.4, 6.1, 5.3], "range_without_RPBE": [1.1, 0.9, 0.8]}}, "in_rev-vdW-DF2": {"bonded": "N to 1 Al", "bonds_to_the_slab_Å": {"N5–Al(s)": [2.11]}, "own_bonds_Å": {"C1–N5": 1.48, "N5–C7": 1.48}, "bader_charge_e": -0.1, "bader_charges_e": {"C1": 0.29, "N5": -1.15, "C7": 0.29}, "work_function_eV": {"clean": 4.29, "with_it": 3.53}, "largest_move_of_a_slab_atom_Å": 0.16, "wavenumbers_cm-1": "55 65 76 174 205 234 243 366 415 866 971 995 1039 1096 1191 1226 1382 1391 1413 1426 1441 1445 1450 2928 2934 2999 3007 3024 3026 3290", "structure_Å": "C1 0.00 0.00 2.93; H2 0.64 0.88 2.78; H3 0.49 -0.86 2.45; H4 -0.14 -0.18 4.00; N5 -1.30 0.25 2.26; H6 -1.87 -0.61 2.32; C7 -2.05 1.34 2.92; H8 -1.47 2.27 2.83; H9 -3.01 1.49 2.41; H10 -2.21 1.12 3.98; Al(s) -1.13 0.39 0.16"}, "run_times": ["a search for a fragment's poses with the learned potential PET-MAD (94 atoms): 428 s on 16 vCPUs (AMD EPYC).", "relaxations with a learned potential, and not DFT (94 atoms): 20 s on one shared H100.", "rev-vdW-DF2 relaxation of a slab, 5 runs (84 to 94 atoms): 24 to 291 s each on 16 vCPUs (AMD EPYC, Intel Xeon).", "rev-vdW-DF2 single point on a slab, with a search for lower electronic states, 3 runs (84 to 94 atoms): 22 to 260 s each on 16 vCPUs (AMD EPYC).", "r²SCAN+rVV10 single point on a slab, with a search for lower electronic states, 2 runs (84 to 94 atoms): 85 to 1,261 s each on 16 vCPUs (AMD EPYC, Intel Xeon).", "optB88-vdW single point on a slab, with a search for lower electronic states, 2 runs (84 to 94 atoms): 35 to 46 s each on 16 vCPUs (AMD EPYC).", "RPBE single point on a slab, with a search for lower electronic states, 2 runs (84 to 94 atoms): 26 to 67 s each on 16 vCPUs (AMD EPYC, Intel Xeon).", "rev-vdW-DF2 force constants of an adsorbate by finite differences in the DFT code, 2 runs (94 atoms): 540 to 716 s each on 16 vCPUs (AMD EPYC)."]}